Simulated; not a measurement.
{"formula": "In7AlAs8", "space_group": "F-43m", "property": "band gap under pressure", "method": {"name": "r²SCAN+rVV10, from cells of slightly less and more volume with the shape and atoms relaxed, at 0 K", "program": "dft", "known_error": "In our tests of r²SCAN on nine mostly stiff crystals without moments, the gap's dE/d ln V was on average 1.0 eV from the measured one and its dE/dP 7 meV per GPa, though a soft crystal's error per GPa can be many times that."}, "caution": "The crystal's structure or ground state is in some doubt; see the notes after the results.", "values": {"gap_slope_with_pressure_meV_per_GPa": 92.1, "gap_slope_with_log_volume_eV": -5.72, "least_direct_gap_slope_with_log_volume_eV": null, "hydrostatic_bulk_modulus_GPa": 62.2}, "structure": {"cell": {"a": 12.055}, "sites": [["In", "4a", 0, 0, 0], ["In", "24g", 0.0007, 0.25, 0.25], ["Al", "4b", 0.5, 0.5, 0.5], ["As", "16e", 0.3804, 0.3804, 0.3804], ["As", "16e", 0.875, 0.875, 0.875]], "relaxed_in": "r²SCAN+rVV10", "starting_structure": "an ordered model of a disordered alloy, made by putting other elements into a structure from the Materials Project or the Crystallography Open Database and relaxing it with the learned potential PET-OMat"}, "ground_state": {"method": "r²SCAN+rVV10", "program": "dft", "energy_above_hull_meV_per_atom": 8, "band_gap_eV": 0.41, "magnetic_order": "none"}, "notes_on_the_results": {"notes": ["With 2% less and more volume (steps of 0.02 in ln V), and the shape and atoms relaxed, the pressure changes by +1.30 and −1.19 GPa, which is a bulk modulus of 62.2 GPa.", "The r²SCAN+rVV10 gap changes by +115 meV when squeezed and by −114 meV when stretched, so dE/d ln V is −5.72 eV and dE/dP is 92.1 meV per GPa.", "The least direct gap is given no slope, since the cell folds the bands of a smaller one.", "The remaining notes are on the crystal's structure and ground state.", "In r²SCAN+rVV10, a gap as narrow as this crystal's is often half the real one, or less."]}, "run_times": {"this_property": ["r²SCAN+rVV10 relaxation in a fixed cell, 3 runs (16 atoms, 5×5×5 k-mesh, 3 steps): 16 to 19 s each on 16 vCPUs (AMD EPYC), summing to 51 s.", "r²SCAN+rVV10 single point with band energies, 3 runs (16 atoms, 4×4×4 k-mesh, bands at 8 k-points): 16 to 17 s each on 4 vCPUs (AMD EPYC), summing to 50 s.", "Together these used 17 vCPU-minutes."]}}